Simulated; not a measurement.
{"formula": "Sr6Cu(CN2)2N3", "space_group": "P2_1/c", "property": "relaxed structure and formation energy", "method": {"name": "r²SCAN", "program": "dft", "known_error": "On compounds other than oxides and halides in our tests, it missed measured formation enthalpies by 0.06 eV per atom and volumes by 1.6% on average. Its competing phases and elements may have used any of our builds. Put on one zero, their energies agreed within 0.13 meV per atom in nine of ten, but about one magnetic run in fifty ended in another state."}, "notes": ["A learned potential took the relaxation's first steps, and DFT finished it. No distortion of lower symmetry was looked for, except any that an order of spins or orbitals brings, so the crystal may be unstable against one.", "The hull is built from a list of measured and predicted phases of these elements, in the same method. Most of those were relaxed by a learned potential and then loosely by DFT, which in a few left the potential's cell as it was.", "In our tests the cohesive energies of 22 transition metals missed by 0.4 eV per atom on average, and a compound carries its elements' errors in proportion.", "A label such as Sr1 counts that element's sites, in the structure's order.", "Our list of phases has no other structure of this formula, so none was compared.", "The gap in r²SCAN is typically 20 to 30% too narrow, by our tests."], "values": {"formation_energy_eV_per_atom": -0.852, "energy_above_hull_meV_per_atom": 0, "cohesive_energy_eV_per_atom": 4.82, "band_gap_eV": 1.5, "gap_is_direct": true, "least_direct_gap_eV": 1.5, "density_g_per_cm3": 4.24, "volume_Å3_per_atom": 17.41, "magnetic_order": "none", "dimensions_of_bonding": 3, "is_polar": false, "nearest_neighbours_Å": {"C–N": 1.23, "Cu–N": 1.88, "Sr–N": 2.54}, "neighbours": {"Sr1": "6 N (5 at 2.58 to 2.70 and 1 at 3.28 Å) [SrN₆ octahedron, uneven bonds, angles 79 to 99°; 1 more N at 3.88 Å]", "Sr2 and Sr3": "6 N at 2.54 to 3.08 Å and 1 C at 2.74 to 2.80 Å [more C from 3.35 Å]", "Cu": "2 N at 1.88 Å (180° apart)", "C": "2 N at 1.23 Å (174° apart) and 2 Sr at 2.74 and 2.80 Å", "N1": "6 Sr (2 at 2.56, 2 at 2.58 and 2 at 2.62 Å)", "N2 and N4": "1 C at 1.23 Å and 5 Sr at 2.61 to 3.28 Å", "N3": "1 Cu at 1.88 Å and 5 Sr at 2.54 to 2.68 Å"}, "shortest_distances_of_other_pairs_Å": {"Sr–Cu": 3.15, "Sr–Sr": 3.49, "Cu–Cu": 3.85}, "lowest_mixture_of_other_formulas": [{"formula": "Sr4(CN2)N2", "space_group": "Pnma", "share_of_atoms": 0.375, "formation_energy_eV_per_atom": -0.842, "structure_is_from": "the Materials Project"}, {"formula": "SrCN2", "space_group": "Pnma", "share_of_atoms": 0.333, "formation_energy_eV_per_atom": -0.982, "structure_is_from": "the Materials Project"}, {"formula": "Sr6Cu3N5", "space_group": "P4_2mc", "share_of_atoms": 0.292, "formation_energy_eV_per_atom": -0.617, "structure_is_from": "the Materials Project"}], "energy_above_that_mixture_meV_per_atom": -29}, "structure": {"cell": {"a": 3.847, "b": 9.885, "c": 14.662, "beta": 92.04}, "sites": [["Sr", "4e", 0.0075, 0.0723, 0.6092], ["Sr", "4e", 0.467, 0.2458, 0.4446], ["Sr", "4e", 0.4683, 0.1022, 0.1666], ["Cu", "2a", 0, 0, 0], ["C", "4e", 0.1703, 0.7282, 0.7165], ["N", "2d", 0.5, 0, 0.5], ["N", "4e", 0.0142, 0.6683, 0.1924], ["N", "4e", 0.021, 0.6706, 0.4445], ["N", "4e", 0.3554, 0.6327, 0.7416]], "relaxed_in": "r²SCAN", "before_relaxation": {"source": "a calculated one from the Open Quantum Materials Database", "space_group": "P2_1/c", "cell": {"a": 3.831, "b": 9.898, "c": 14.618, "beta": 92.21}, "sites": [["Sr", "4e", 0.0113, 0.0712, 0.6098], ["Sr", "4e", 0.4666, 0.2455, 0.4451], ["Sr", "4e", 0.4717, 0.1035, 0.1671], ["Cu", "2a", 0, 0, 0], ["C", "4e", 0.1695, 0.7256, 0.7158], ["N", "2d", 0.5, 0, 0.5], ["N", "4e", 0.0144, 0.6694, 0.1916], ["N", "4e", 0.021, 0.6719, 0.4436], ["N", "4e", 0.3544, 0.6288, 0.7412]]}}, "notes_on_the_results": {"notes": ["Through its 6 N, Sr1 shares edges with 11 Sr, and corners with 4 Sr (Sr–N–Sr 119 to 180°). Through its 6 N, Sr2 shares a face with 1 Sr, edges with 7 Sr, and corners with 8 Sr (Sr–N–Sr 86 to 180°). Through its 6 N, Sr3 shares a face with 1 Sr, edges with 7 Sr, and corners with 7 Sr (Sr–N–Sr 86 to 177°). That count leaves out Cu and C.", "The formation energy is relative to fcc Sr (ferromagnetic in r²SCAN, unlike the real metal; the moments lower that metal by about 8 meV per Sr atom), fcc Cu, graphite and N₂ molecules.", "The relaxed crystal is itself among the listed phases, one from OQMD.", "No moments survive from a start with parallel spins.", "The band gap is direct, at the zone-boundary point k = (0.5, 0, 0). Here k is in the reciprocal axes of the conventional cell."]}, "run_times": {"relaxation_and_ground_state": ["The learned potential PET-MAD, first guess at the structure, which DFT may not use (32 atoms): 20 s on 4 vCPUs (Intel Xeon).", "r²SCAN single point, 2 runs (32 atoms): 16 s (20 k-points, spin-polarised) and 16 s (72 k-points) on 16 vCPUs (AMD EPYC).", "r²SCAN relaxation (32 atoms, 20 k-points, 5 steps): 13 s on 16 vCPUs (AMD EPYC).", "r²SCAN single point with band energies, 2 runs (32 atoms, 20 k-points): 12 s (bands at 10 k-points) and 21 s (bands at 52 k-points) on 16 vCPUs (AMD EPYC).", "Together these used 22 vCPU-minutes."]}}